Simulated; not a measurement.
{"formula": "LuSi", "space_group": "Cmcm", "property": "orbital make-up of the electronic states", "method": {"name": "r²SCAN, with Löwdin's projections of the states", "program": "our DFT code", "known_error": "In our tests on 61 crystals, our DFT code and VASP agreed within 0.05 eV on a centre and 1 point on a share nine times in ten, but another choice of orbitals often changes a share by 10 to 60% of itself, and typically moves a centre by 0.1 eV, or by 0.3 for an early metal's d and 0.7 for a metal's p."}, "notes": ["Our DFT code projects the states on free atoms' orbitals, made orthogonal by Löwdin's method, and our own script averages over energy, so counts and shares are approximate.", "A shell's centre is the mean energy of the middle 80% of its filled states, over all its element's atoms, and its marks are the means around their 10% and 90% points. Its count includes its share of the bonds, so a formally empty shell has one too.", "Energies are from the Fermi level, and states are counted down to −12 eV, or −17 for Lu 5d and Si 3p. A shell may have gaps between its marks, so its centre is a mean and needn't be a level. Weight in a distant band can pull a mark far out, and the centre too.", "Densities of states are of both spins, and are converged to about 5%, except beside narrow peaks and in dips. Those at the Fermi level are averaged over about 0.1 eV, so beside a steep edge they take in its tail.", "The rest of the states lies in shells that aren't named, such as most elements' outer s, or in no orbital, as between the atoms. Most metals' empty p shells aren't projected on, so their neighbours' counts and shares take in part of that weight.", "The d shell of Lu is wide enough to take in part of the neighbours' states, so its weight in the filled states and at the Fermi level can be too high.", "r²SCAN puts Lu's filled 4f levels too high, so their centre is too shallow.", "These states are calculated without spin–orbit coupling, which would split Lu 4f."], "values": {"filled_shells": {"Lu 5d": {"electrons_per_atom": 2.3, "centre_eV": -2.56, "lower_mark_eV": -7.8, "upper_mark_eV": -0.4}, "Lu 4f": {"electrons_per_atom": 14.0, "centre_eV": -4.74, "lower_mark_eV": -4.8, "upper_mark_eV": -4.7}, "Si 3p": {"electrons_per_atom": 2.9, "centre_eV": -3.36, "lower_mark_eV": -7.0, "upper_mark_eV": -1.4}}, "states_at_the_fermi_level_per_eV_per_atom": 0.42, "mean_states_per_eV_per_atom_in_ranges_from_the_fermi_level": {"−1.5 to 0 eV": 0.43, "−0.3 to 0 eV": 0.42, "0 to 0.3 eV": 0.43, "0 to 1.5 eV": 0.39}, "shares_at_the_fermi_level_percent": {"Lu 5d": 74, "Si 3p": 18, "the rest": 7}, "states_at_the_fermi_level_per_eV_per_atom_of_its_element": {"Lu 5d": 0.63, "Lu 4f": 0.003, "Si 3p": 0.15}}, "structure": {"cell": {"a": 4.135, "b": 10.231, "c": 3.75}, "sites": [["Lu", "4c", 0, 0.1403, 0.25], ["Si", "4c", 0, 0.4213, 0.25]], "relaxed_in": "r²SCAN", "starting_structure": "a calculated one from the Materials Project"}, "ground_state": {"method": "r²SCAN", "program": "our DFT code", "energy_above_hull_meV_per_atom": 0, "magnetic_order": "none"}, "notes_on_the_results": {"notes": ["Within 1.5 eV of the Fermi level the density of states, per eV and atom and averaged over about 0.1 eV, is highest (0.51) at −0.95 eV. Within 1.5 eV of the Fermi level it is lowest (0.24) at the lower end of that range."]}, "run_times": {"this_property": ["Our DFT code, r²SCAN single point with density of states (4 atoms, 810 k-points, 5,202-point k-mesh for the density of states): 13 s on 16 vCPUs (AMD EPYC)."]}}